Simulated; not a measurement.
{"formula": "Ca2Zn3Ga4Sn", "space_group": "P-4m2", "property": "orbital make-up of the electronic states", "method": {"name": "r²SCAN, with Löwdin's projections of the states", "program": "our DFT code", "known_error": "In our tests on 61 crystals, our DFT code and VASP agreed within 0.05 eV on a centre and 1 point on a share nine times in ten, but another choice of orbitals often changes a share by 10 to 60% of itself, and typically moves a centre by 0.1 eV, or by 0.3 for an early metal's d and 0.7 for a metal's p."}, "notes": ["Our DFT code projects the states on free atoms' orbitals, made orthogonal by Löwdin's method, and our own script averages over energy, so counts and shares are approximate.", "A shell's centre is the mean energy of the middle 80% of its filled states, over all its element's atoms, and its marks are the means around their 10% and 90% points. Its count includes its share of the bonds, so a formally empty shell has one too.", "In our tests against measurement (in arXiv:1505.05245 and arXiv:2007.11150), r²SCAN put the d states of Zn and Cd 1.6 to 3.2 eV too high.", "Energies are from the Fermi level, and states are counted down to −17 eV. A shell may have gaps between its marks, so its centre is a mean and needn't be a level. Weight in a distant band can pull a mark far out, and the centre too.", "Densities of states are of both spins, and are converged to about 5%, except beside narrow peaks and in dips. Those at the Fermi level are averaged over about 0.1 eV, so beside a steep edge they take in its tail.", "The rest of the states lies in shells that aren't named, such as most elements' outer s, or in no orbital, as between the atoms. Most metals' empty p shells aren't projected on, so their neighbours' counts and shares take in part of that weight.", "The empty d shell of Ca is projected on for the shares, and not for the counts.", "The d shell of Ca is wide enough to take in part of the neighbours' states, so its weight at the Fermi level can be too high.", "These states are calculated without spin–orbit coupling, which would split Sn 5p.", "The remaining notes are on the crystal's structure and ground state.", "r²SCAN puts grey tin, the reference for Sn, about 0.1 eV per atom too far below white tin, the metal (against the real difference in Mehl et al., arXiv:2010.07168). So a metal's formation energy can be about 0.1 eV too high for each Sn atom, as our fit to measured intermetallics also finds, with a wide scatter. That changes its energy above the hull only where elemental Sn is a competing phase."], "values": {"filled_shells": {"Zn 3d": {"electrons_per_atom": 9.9, "centre_eV": -7.79, "lower_mark_eV": -8.1, "upper_mark_eV": -7.5}, "Ga 4s": {"electrons_per_atom": 1.4, "centre_eV": -6.5, "lower_mark_eV": -9.8, "upper_mark_eV": -2.3}, "Ga 4p": {"electrons_per_atom": 2.9, "centre_eV": -3.05, "lower_mark_eV": -7.6, "upper_mark_eV": -0.7}, "Sn 5s": {"electrons_per_atom": 1.3, "centre_eV": -8.23, "lower_mark_eV": -10.8, "upper_mark_eV": -3.3}, "Sn 5p": {"electrons_per_atom": 2.9, "centre_eV": -4.12, "lower_mark_eV": -8.3, "upper_mark_eV": -1.3}}, "states_at_the_fermi_level_per_eV_per_atom": 0.19, "mean_states_per_eV_per_atom_in_ranges_from_the_fermi_level": {"−1.5 to 0 eV": 0.33, "−0.3 to 0 eV": 0.22, "0 to 0.3 eV": 0.21, "0 to 1.5 eV": 0.32}, "shares_at_the_fermi_level_percent": {"Ga 4p": 48, "Ca 3d": 21, "Ga 4s": 8, "Sn 5p": 5, "Sn 5s": 2, "Zn 3d": 1, "the rest": 15}, "states_at_the_fermi_level_per_eV_per_atom_of_its_element": {"Ca 3d": 0.2, "Zn 3d": 0.008, "Ga 4s": 0.037, "Ga 4p": 0.23, "Sn 5s": 0.034, "Sn 5p": 0.1}}, "structure": {"cell": {"a": 4.222, "c": 11.211}, "sites": [["Ca", "2g", 0, 0.5, 0.2657], ["Zn", "1a", 0, 0, 0], ["Zn", "2g", 0, 0.5, 0.631], ["Ga", "1c", 0.5, 0.5, 0.5], ["Ga", "1d", 0, 0, 0.5], ["Ga", "2g", 0, 0.5, 0.8483], ["Sn", "1b", 0.5, 0.5, 0]], "relaxed_in": "r²SCAN", "starting_structure": "a calculated one from the Alexandria database"}, "ground_state": {"method": "r²SCAN", "program": "our DFT code", "energy_above_hull_meV_per_atom": 51, "magnetic_order": "none"}, "notes_on_the_results": {"notes": ["Within 1.5 eV of the Fermi level the density of states, per eV and atom and averaged over about 0.1 eV, is highest (0.50) at +1.15 eV. Within 1.5 eV of the Fermi level it is lowest (0.18) at +0.50 eV."]}, "run_times": {"this_property": ["Our DFT code, r²SCAN single point with density of states, 2 runs (10 atoms, 324 k-points, 1,536-point k-mesh for the density of states): 29 to 37 s each on 16 vCPUs (AMD EPYC).", "Of these, the runs added for the analysis of the shells (methods run: r²SCAN) used 7.7 vCPU-minutes.", "Of these, the runs added for the analysis of the Fermi level (methods run: r²SCAN) used 9.9 vCPU-minutes.", "A calculation may also rest on runs that weren't added for it."]}}